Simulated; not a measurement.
{"title": "First ligand exchange, on α-cristobalite SiO₂(101) with 4.9 single silanols per nm²: Ge₂H₆ binds at O–H and loses GeH₃ as GeH₄", "sort": "first ligand exchange", "process": "Steps of this sort occur in a precursor's half-cycle of atomic layer deposition. These molecules and this surface are one of many combinations that were calculated for comparison, and need not be a working process.", "equation": "O–H* + Ge₂H₆ → O–GeH₃* + GeH₄", "notation": "A star marks what is bound to the surface. GeH₃ is germyl.", "surface": "α-cristobalite SiO₂(101) with 4.9 single silanols per nm²", "molecules": ["Ge₂H₆, digermane", "GeH₄, germane"], "series": [{"series": "on several surfaces: Ge₂H₆ binds at X–H and loses GeH₃ as GeH₄", "what_changes": "the surface", "here": "α-cristobalite SiO₂(101) with 4.9 single silanols per nm²"}, {"series": "on α-cristobalite SiO₂(101) with 4.9 single silanols per nm²: Ge₂H₆ binds at O–H and loses L as HL", "what_changes": "which ligand L reacts", "here": "GeH₃"}], "method": {"slab": "The slab was cut from the bulk crystal, with two sheets of tetrahedra. Its lowest layers are held at the bulk's places, and their cut bonds are capped with H. Its top was annealed with the learned potential PET-MAD-S 1.6, and r²SCAN+rVV10 then chose among several forms. The cell has r²SCAN+rVV10's own lattice constants. For this record DFT relaxed all but the 40 held atoms of the slab's 112 (Si₃₂H₁₆O₆₄), in a periodic cell of 12.86 by 12.86 Å at 99° (1.63 nm²) that is 25 Å high. Any DFT that went into making the slab beforehand, as for its lattice constants, was done in our DFT code, another plane-wave PAW code.", "dft": "Plane-wave PAW DFT in VASP 6.6.1, with a cutoff of 500 eV, the Γ point alone, Gaussian smearing of 0.01 eV and a dipole correction. Each gas is one molecule in a box, at the same cutoff. The PAW datasets are VASP's Ge_d, H_GW, O_GW_new and Si, whose projectors are applied in real space on slabs. Structures were converged on r²SCAN+rVV10's own forces, to 0.03 eV/Å unless a doubt says otherwise, by our optimiser, in which a learned potential only chooses the next point. Each energy is then a single point from a fresh start, with its total moment held at a whole number. Where a closed shell on a slab had orbitals that polarise easily, or a narrow gap, a start with opposed moments was tried too, and a triplet if that won, if the gap was narrow or, in r²SCAN+rVV10, if one atom had filled and empty levels close together. A molecule with a small gap was tried at other total moments. Other methods began from r²SCAN+rVV10's moments, and on a slab kept an open shell's total. The lowest state is given, and that search can miss a lower one. The values in HSE06-D3(BJ), rev-vdW-DF2 and RPBE are such single points on r²SCAN+rVV10's structures, and not those methods' own minima or saddles. RPBE has no dispersion term, so can put a state that dispersion binds, as it does a large adsorbed molecule, far too high. Short launches in RPBE start each run, seed its spins, and print the charges of r²SCAN+rVV10's orbitals, which they then hold still. Their energies and forces, of which VASP can warn, aren't used.", "search": "Paths were searched with the potential PET-MAD (PET-MAD-S 1.6, learned from r²SCAN without spin), with D3(BJ) added. From 4 choices of reacting atoms it relaxed 250 poses with the bonds half made, tried to climb from 41 of them to saddles, and drove the bonds from 20 other starts, and found 11 paths, repeats included. The choices were of these sorts: at an OH bonded to one Si, with that group's own hydrogen; at an OH bonded to one Si, whose proton is passed on by an OH bonded to one Si. A second learned potential made 153 further searches for saddles and relaxed 200 poses of the adsorbed gas. The path that is given began as the second potential's proposal. 8 of the lowest paths were then tried in DFT. The record gives one that runs downhill from the gas if there is one, and otherwise the lowest, preferring those without side reactions. Each saddle has a negative curvature in DFT, and was followed down on both sides. A lower path, or another reaction altogether, may exist. Any barrier between the gas and the path's start wasn't searched for in DFT.", "clusters": "A value “on a cluster” is the slab's in HSE06-D3(BJ), plus the named method's less HSE06-D3(BJ)'s on H10Ge2OSi, which is cut from each structure around the reacting atoms, with H on its 3 cut bonds. A gas is its own cluster. Those runs are PySCF's, all-electron and scalar-relativistic (X2C), with density fitting and no counterpoise correction. The functionals are in x2c-TZVPPall with added diffuse functions, and the VV10 and rVV10 terms are evaluated on densities that were converged without them. CCSD(T) is on restricted Hartree–Fock orbitals in x2c-TZVPPall, with a frozen core, and without the empty natural orbitals that MP2 and HSE06 hardly fill. MP2 adds those orbitals and the step to x2c-QZVPPall with diffuse functions, without extrapolating. Whatever the cluster leaves out, such as most of a molecule's binding by dispersion, stays the hybrid's. As a test of the cut, the change from r²SCAN+rVV10 to HSE06-D3(BJ) in the barrier differs by 0.03 eV between cluster and slab, or 2% of that value. In six other cases, ωB97M-V's values on a cluster lay a mean 0.07 eV (6%) from its values on the whole slab in our DFT code, mostly binding more, and 0.19 eV (25%) for one adsorption.", "zero_point_terms": "They are harmonic, from the vibrations of 11 atoms at and around the reacting bonds, with all the others held. Each is for r²SCAN+rVV10's own states, and needn't suit a method whose value is between others. DFT's are from central differences of 0.03 Å, which soften the turning of an X–H, so that a free H₂'s or HF's reads up to about 200i cm⁻¹. "}, "known_errors": ["This sort of step missed our check against measurements. Against 4 measured apparent activation energies, of silanes with silica's OH and of water with Al–CH₃, with zero-point terms added, r²SCAN+rVV10 was off by 0.27 eV on average (31% of their mean size), and too low in 2. On the same structures the error was 0.26 eV (30%) in HSE06-D3(BJ), 0.28 eV (33%) in rev-vdW-DF2, 0.48 eV (56%) in RPBE. Of 5 differences over 0.3 eV between those cases, r²SCAN+rVV10 had the right sign in 3, and was off by 0.45 eV (55%) on average. One reference was measured in supercritical CO₂, and one is our slope through two measured rates. No barrier of a metal precursor, or on a nitride, was checked. As a rough test of energies, one molecule's ligand exchanges in r²SCAN+rVV10 released this share of a whole cycle's measured heat, which includes the film's condensation: 72% for Al₂O₃. These checks, and any counts of repeated searches, are from calculations in our DFT code, another code. On our DFT code's structures for 81 cases, VASP's barriers and energies differed from that code's by a mean 0.016 eV in r²SCAN+rVV10 (1.4% of their mean size), by 0.009 eV or less in HSE06-D3(BJ) and RPBE (under 1%), and by 0.031 eV in rev-vdW-DF2 (3%). In the 38 quickest of 64 cases that were repeated whole, r²SCAN+rVV10's values differed by a median 0.013 eV (1%). But three of those searches ended with another path or site, and had values up to fourfold, or 1.5 eV, apart.", "In 97 random steps of this kind, searched with one potential, a second search with twice the tries found a path more than 0.1 eV lower, or one with no barrier, in 16, where barriers averaged 0.9 eV. Three slower ones hadn't ended, and neither search can find a mechanism that wasn't among its routes.", "In our DFT code, a finer k-mesh moved barriers and reaction energies by under 0.01 eV on average (under 1%), and by 0.17 eV at most.", "Energies are electronic ones, extrapolated to no smearing, with no zero-point, thermal or entropy terms and no spin–orbit coupling. They hold for this slab and coverage, and the slab's size wasn't varied for this case."], "reacting_bonds": {"site_and_mechanism": "at an OH bonded to one Si, with that group's own hydrogen", "bonds_to_form": ["H109–Ge117", "Ge113–O105"], "bonds_to_break": ["O105–H109", "Ge113–Ge117"]}, "outcome": "One saddle was found on the path.", "values": [{"quantity": "barrier", "definition": "The energy of the saddle less that of the adsorbed complex. The path itself starts 0.17 eV above the latter, and no barrier between those two was calculated.", "eV": {"r²SCAN+rVV10": 1.94, "CCSD(T) on a cluster": 2.14, "HSE06-D3(BJ)": 1.95, "rev-vdW-DF2": 1.84, "RPBE": 1.85, "ωB97M-V on a cluster": 2.03}, "agreement": "The slab's 3 methods with dispersion span 0.11 eV, or 6% of r²SCAN+rVV10's value.", "zero_point_term_to_add_eV": {"r²SCAN+rVV10": -0.05}}, {"quantity": "saddle's energy from the gas", "definition": "The energy of the saddle less that of the reactants apart. It's negative where the saddle lies below the gas's level.", "eV": {"r²SCAN+rVV10": 1.57, "CCSD(T) on a cluster": 1.73, "HSE06-D3(BJ)": 1.5, "rev-vdW-DF2": 1.52, "RPBE": 2.12, "ωB97M-V on a cluster": 1.61}, "agreement": "The slab's 3 methods with dispersion agree on the sign, and span 0.07 eV, or 4% of r²SCAN+rVV10's value. RPBE, without dispersion, has the same sign as r²SCAN+rVV10.", "zero_point_term_to_add_eV": {"r²SCAN+rVV10": -0.03}}, {"quantity": "reverse barrier", "definition": "The energy of the saddle less that of the path's end.", "eV": {"r²SCAN+rVV10": 1.78, "CCSD(T) on a cluster": 2.12, "HSE06-D3(BJ)": 1.79, "rev-vdW-DF2": 1.69, "RPBE": 1.78, "ωB97M-V on a cluster": 1.99}, "agreement": "The slab's 3 methods with dispersion span 0.10 eV, or 6% of r²SCAN+rVV10's value.", "zero_point_term_to_add_eV": {"r²SCAN+rVV10": 0.01}}, {"quantity": "largest rise", "definition": "Each method's own largest rise from one state to a later one, between the reactants and the products, among the states that it calculated. In r²SCAN+rVV10 it's from the adsorbed complex to the saddle.", "eV": {"r²SCAN+rVV10": 1.94, "CCSD(T) on a cluster": 2.14, "HSE06-D3(BJ)": 1.95, "rev-vdW-DF2": 1.84, "RPBE": 2.12, "ωB97M-V on a cluster": 2.03}, "agreement": "The slab's 3 methods with dispersion span 0.11 eV, or 6% of r²SCAN+rVV10's value.", "zero_point_term_to_add_eV": {"r²SCAN+rVV10": -0.05}}, {"quantity": "adsorption energy", "definition": "The energy of the adsorbed complex less that of the reactants apart. It's negative where the gas binds, before it reacts. Only places near the reacting sites were searched.", "eV": {"r²SCAN+rVV10": -0.36, "CCSD(T) on a cluster": -0.42, "HSE06-D3(BJ)": -0.45, "rev-vdW-DF2": -0.32, "RPBE": 0.27, "ωB97M-V on a cluster": -0.42}, "agreement": "The slab's 3 methods with dispersion agree on the sign, and span 0.13 eV, or 36% of r²SCAN+rVV10's value. RPBE, without dispersion, has the opposite sign to r²SCAN+rVV10.", "zero_point_term_to_add_eV": {"r²SCAN+rVV10": 0.02}}, {"quantity": "reaction energy", "definition": "The energy of the products apart less that of the reactants apart. It's negative where the step releases energy. The surface after was relaxed from this path's end, and may not be in its lowest form.", "eV": {"r²SCAN+rVV10": 0.02, "CCSD(T) on a cluster": -0.13, "HSE06-D3(BJ)": 0.0, "rev-vdW-DF2": 0.03, "RPBE": 0.22, "ωB97M-V on a cluster": -0.11}, "agreement": "The slab's 3 methods with dispersion span 0.03 eV.", "zero_point_term_to_add_eV": {"r²SCAN+rVV10": -0.06}}, {"quantity": "reaction energy to the lowest product found", "definition": "The same equation's energy, to the lowest product of a separate search over sites and conformers, which a learned potential proposed and DFT relaxed. No path to that product was calculated. This case's series take this value. Its route or site, before it relaxed: at an OH bonded to one Si, whose proton is passed on by an OH bonded to one Si. In it O98 is bonded to Si74 and Ge113; H102 is bonded to O105; O105 is bonded to H102 and Si81; Ge113 is bonded to H115, H116, H114 and O98.", "eV": {"r²SCAN+rVV10": -0.05, "HSE06-D3(BJ)": -0.06, "rev-vdW-DF2": -0.05, "RPBE": 0.18}, "agreement": "The slab's 3 methods with dispersion agree on the sign, and span 0.01 eV. RPBE, without dispersion, has the opposite sign to r²SCAN+rVV10."}, {"quantity": "reaction energy before anything leaves", "definition": "The energy of the path's end less that of the reactants apart.", "eV": {"r²SCAN+rVV10": -0.21, "CCSD(T) on a cluster": -0.39, "HSE06-D3(BJ)": -0.29, "rev-vdW-DF2": -0.17, "RPBE": 0.34, "ωB97M-V on a cluster": -0.39}, "agreement": "The slab's 3 methods with dispersion agree on the sign, and span 0.12 eV, or 57% of r²SCAN+rVV10's value. RPBE, without dispersion, has the opposite sign to r²SCAN+rVV10.", "zero_point_term_to_add_eV": {"r²SCAN+rVV10": -0.03}}, {"quantity": "desorption energy of what leaves", "definition": "The energy of the products apart less that of the path's end. It includes the surface's relaxation afterwards, and no barrier to it was searched for.", "eV": {"r²SCAN+rVV10": 0.23, "CCSD(T) on a cluster": 0.27, "HSE06-D3(BJ)": 0.29, "rev-vdW-DF2": 0.2, "RPBE": -0.12, "ωB97M-V on a cluster": 0.27}, "agreement": "The slab's 3 methods with dispersion agree on the sign, and span 0.09 eV, or 39% of r²SCAN+rVV10's value. RPBE, without dispersion, has the opposite sign to r²SCAN+rVV10.", "zero_point_term_to_add_eV": {"r²SCAN+rVV10": -0.03}}], "rate_constants": {"about": "log₁₀ of rates in s⁻¹ over one saddle at one site, by harmonic transition-state theory. Each takes its method's energies, and r²SCAN+rVV10's quantum vibrations of the atoms that the zero-point terms cover, with those under 50 cm⁻¹ raised to that. The spread is that of the methods with dispersion. It isn't the whole error, since tunnelling, other paths, anharmonic motion and the other atoms' entropy are left out. None is given where a barrier is too low for the theory, or from a molecule that the method binds by under 3kT. They haven't been checked against measurements, and aren't rates of growth or etching.", "tables": [{"of": "From the gas over the saddle. It's for a free site and an ideal gas at 1 Torr, and holds while adsorbed molecules mostly desorb again. None is given where they would mostly fill the site.", "rates": [{"celsius": 100, "log10_per_second": {"r²SCAN+rVV10": -20.4, "CCSD(T) on a cluster": -22.5, "HSE06-D3(BJ)": -19.5, "rev-vdW-DF2": -19.7, "RPBE": -27.9, "ωB97M-V on a cluster": -20.9}, "spread_in_decades": 3.0}, {"celsius": 200, "log10_per_second": {"r²SCAN+rVV10": -15.9, "CCSD(T) on a cluster": -17.6, "HSE06-D3(BJ)": -15.2, "rev-vdW-DF2": -15.4, "RPBE": -21.8, "ωB97M-V on a cluster": -16.3}, "spread_in_decades": 2.4}, {"celsius": 300, "log10_per_second": {"r²SCAN+rVV10": -13.0, "CCSD(T) on a cluster": -14.3, "HSE06-D3(BJ)": -12.4, "rev-vdW-DF2": -12.5, "RPBE": -17.8, "ωB97M-V on a cluster": -13.3}, "spread_in_decades": 1.9}, {"celsius": 400, "log10_per_second": {"r²SCAN+rVV10": -10.9, "CCSD(T) on a cluster": -12.0, "HSE06-D3(BJ)": -10.4, "rev-vdW-DF2": -10.5, "RPBE": -15.0, "ωB97M-V on a cluster": -11.1}, "spread_in_decades": 1.6}]}, {"of": "From the adsorbed complex over the saddle. The molecule can desorb instead, so this doesn't rank gases by how readily they react.", "rates": [{"celsius": 100, "log10_per_second": {"r²SCAN+rVV10": -13.9, "CCSD(T) on a cluster": -16.7, "HSE06-D3(BJ)": -14.1, "rev-vdW-DF2": -12.6, "RPBE": null, "ωB97M-V on a cluster": -15.2}, "spread_in_decades": 4.1}, {"celsius": 200, "log10_per_second": {"r²SCAN+rVV10": -8.6, "CCSD(T) on a cluster": -10.8, "HSE06-D3(BJ)": -8.8, "rev-vdW-DF2": -7.5, "RPBE": null, "ωB97M-V on a cluster": -9.6}, "spread_in_decades": 3.3}, {"celsius": 300, "log10_per_second": {"r²SCAN+rVV10": -5.1, "CCSD(T) on a cluster": -7.0, "HSE06-D3(BJ)": -5.3, "rev-vdW-DF2": -4.3, "RPBE": null, "ωB97M-V on a cluster": -6.0}, "spread_in_decades": 2.7}, {"celsius": 400, "log10_per_second": {"r²SCAN+rVV10": -2.7, "CCSD(T) on a cluster": -4.3, "HSE06-D3(BJ)": -2.8, "rev-vdW-DF2": -2.0, "RPBE": null, "ωB97M-V on a cluster": -3.4}, "spread_in_decades": 2.3}]}, {"of": "Backwards from the path's end over the saddle. The molecule can desorb instead, so this doesn't rank gases by how readily they react.", "rates": [{"celsius": 100, "log10_per_second": {"r²SCAN+rVV10": -12.8, "CCSD(T) on a cluster": -17.4, "HSE06-D3(BJ)": -13.0, "rev-vdW-DF2": -11.7, "RPBE": null, "ωB97M-V on a cluster": -15.7}, "spread_in_decades": 5.7}, {"celsius": 200, "log10_per_second": {"r²SCAN+rVV10": -7.8, "CCSD(T) on a cluster": -11.4, "HSE06-D3(BJ)": -7.9, "rev-vdW-DF2": -6.9, "RPBE": null, "ωB97M-V on a cluster": -10.1}, "spread_in_decades": 4.5}, {"celsius": 300, "log10_per_second": {"r²SCAN+rVV10": -4.5, "CCSD(T) on a cluster": -7.5, "HSE06-D3(BJ)": -4.6, "rev-vdW-DF2": -3.7, "RPBE": null, "ωB97M-V on a cluster": -6.4}, "spread_in_decades": 3.8}, {"celsius": 400, "log10_per_second": {"r²SCAN+rVV10": -2.2, "CCSD(T) on a cluster": -4.7, "HSE06-D3(BJ)": -2.3, "rev-vdW-DF2": null, "RPBE": null, "ωB97M-V on a cluster": -3.8}}]}]}, "notes": ["HSE06-D3(BJ)'s exact exchange is on VASP's coarser grid (PRECFOCK = Fast). "], "states": {"about": "All of these are r²SCAN+rVV10's, unless a key names another method. An atom's number is its place in the cell, and a bonded neighbour is any atom within about 1.3 times the sum of the covalent radii, which at a saddle can be a mere contact. Energies count from the surface before the step, with any arriving gas far away. An imaginary wavenumber is from DFT's curvature along a direction that the optimiser's model gave, so its size is roughly a lower limit. Stiff vibrations are the harmonic ones above 1300 cm⁻¹, of the atoms around the reacting bonds alone. A slab's gap and edges are those of the whole thin slab at its k-points, surface states and underside included, so they aren't the material's own. Where a molecule has no bound empty level, its LUMO is a state of its box. The dipole is the whole cell's, and is positive where its positive end is on top. Bader's charges are from VASP's smooth valence density, in basins that critic2 found, and in tests lay up to 0.23 e from those of our DFT code (about 6% of Si's, and 10% of H's). ", "in_order": [{"state": "the surface before the step", "is": "a minimum", "lengths_Å": {"O105–H109": 0.96}, "stiff_vibrations_per_cm": [3772], "bonded_neighbours_Å": {"O105": "H109 0.96, Si81 1.63", "H109": "O105 0.96"}, "bader_charges_e": {"O105": -1.47, "H109": 0.68}, "gap_eV": {"r²SCAN+rVV10": 6.71, "HSE06-D3(BJ)": 7.75}, "band_edges_from_the_vacuum_eV": {"r²SCAN+rVV10": {"highest_filled": -8.31, "lowest_empty": -1.6}, "HSE06-D3(BJ)": {"highest_filled": -9.19, "lowest_empty": -1.44}}, "dipole_e_Å": -0.1}, {"state": "the arriving gas", "is": "a molecule of Ge₂H₆", "lengths_Å": {"Ge113–Ge117": 2.4}, "stiff_vibrations_per_cm": [2129, 2133, 2143, 2144, 2154, 2155], "bonded_neighbours_Å": {"Ge113": "H116 1.53, H115 1.53, H114 1.53, Ge117 2.40", "Ge117": "H120 1.53, H118 1.53, H119 1.53, Ge113 2.40"}, "bader_charges_e": {"Ge113": 0.92, "Ge117": 0.92}, "homo_lumo_gap_eV": {"r²SCAN+rVV10": 6.93, "HSE06-D3(BJ)": 7.18}}, {"state": "the adsorbed complex", "is": "a minimum off the path, the lowest that was found with the gas whole, which may lie at another site", "energy_eV": -0.36, "lengths_Å": {"Ge113–Ge117": 2.4, "Ge113–O100": 3.39, "H115–Si61": 3.16}, "stiff_vibrations_per_cm": [2125, 2132, 2138, 2147, 2156, 2171, 3787], "bonded_neighbours_Å": {"Si61": "O65 1.61, O72 1.61, O85 1.62, O45 1.62", "O100": "H104 0.97, Si76 1.63", "Ge113": "H115 1.52, H116 1.53, H114 1.53, Ge117 2.40", "H115": "Ge113 1.52", "Ge117": "H119 1.53, H120 1.53, H118 1.53, Ge113 2.40"}, "bader_charges_e": {"Si61": 3.26, "O100": -1.51, "Ge113": 0.93, "H115": -0.3, "Ge117": 0.93, "sum over the atoms from the gas": 0.02}, "gap_eV": {"r²SCAN+rVV10": 5.74, "HSE06-D3(BJ)": 6.32}, "dipole_e_Å": -0.12}, {"state": "the path's start", "is": "a minimum", "energy_eV": -0.19, "lengths_Å": {"H109–Ge117": 3.45, "Ge113–O105": 3.58, "O105–H109": 0.97, "Ge113–Ge117": 2.4}}, {"state": "the saddle", "is": "a saddle", "energy_eV": 1.57, "lengths_Å": {"H109–Ge117": 2.24, "Ge113–O105": 2.06, "O105–H109": 1.01, "Ge113–Ge117": 2.94}, "angles_deg": {"O105–H109–Ge117": 141, "Ge113–Ge117–H109": 52, "H109–O105–Ge113": 94, "Ge117–Ge113–O105": 74}, "stiff_vibrations_per_cm": [1906, 1940, 2057, 2136, 2140, 2193, 2847], "bonded_neighbours_Å": {"O105": "H109 1.01, Si81 1.67, Ge113 2.06", "H109": "O105 1.01", "Ge113": "H116 1.52, H115 1.52, H114 1.53, O105 2.06, Ge117 2.94", "Ge117": "H118 1.54, H119 1.57, H120 1.57, Ge113 2.94"}, "bader_charges_e": {"O105": -1.48, "H109": 0.62, "Ge113": 1.4, "Ge117": 0.6}, "gap_eV": {"r²SCAN+rVV10": 3.54, "HSE06-D3(BJ)": 4.15}, "dipole_e_Å": -0.15}, {"state": "the path's end", "is": "a minimum", "energy_eV": -0.21, "lengths_Å": {"H109–Ge117": 1.53, "Ge113–O105": 1.8, "O105–H109": 3.22, "Ge113–Ge117": 4.95}, "stiff_vibrations_per_cm": [2119, 2147, 2156, 2176, 2178, 2196, 2199], "bonded_neighbours_Å": {"O105": "Si81 1.61, Ge113 1.80", "H109": "Ge117 1.53", "Ge113": "H115 1.52, H114 1.52, H116 1.52, O105 1.80", "Ge117": "H120 1.52, H118 1.52, H109 1.53, H119 1.53"}, "bader_charges_e": {"O105": -1.47, "H109": -0.31, "Ge113": 1.58, "Ge117": 1.25}, "gap_eV": {"r²SCAN+rVV10": 6.39, "HSE06-D3(BJ)": 7.32}, "dipole_e_Å": 0.22}, {"state": "the surface after the step", "is": "a minimum", "lengths_Å": {"Ge113–O105": 1.8}, "stiff_vibrations_per_cm": [2155, 2182, 2198], "bonded_neighbours_Å": {"O105": "Si81 1.61, Ge113 1.80", "Ge113": "H115 1.52, H114 1.52, H116 1.52, O105 1.80"}, "bader_charges_e": {"O105": -1.47, "Ge113": 1.58}, "gap_eV": {"r²SCAN+rVV10": 6.43, "HSE06-D3(BJ)": 7.33}, "band_edges_from_the_vacuum_eV": {"r²SCAN+rVV10": {"highest_filled": -7.75, "lowest_empty": -1.33}, "HSE06-D3(BJ)": {"highest_filled": -8.53, "lowest_empty": -1.2}}, "dipole_e_Å": 0.2}, {"state": "the leaving gas", "is": "a molecule of GeH₄", "lengths_Å": {"H109–Ge117": 1.52}, "stiff_vibrations_per_cm": [2157, 2171, 2174, 2176], "bonded_neighbours_Å": {"H109": "Ge117 1.52", "Ge117": "H118 1.52, H119 1.52, H109 1.52, H120 1.52"}, "bader_charges_e": {"H109": -0.31, "Ge117": 1.25}, "homo_lumo_gap_eV": {"r²SCAN+rVV10": 8.41, "HSE06-D3(BJ)": 8.65}}]}, "structures": {"about": "Positions in Å of the reacting groups and the atoms that hold them, with the vacuum along +z. The slab is periodic in its plane, so two bonded atoms may be printed a cell apart. The minima and saddles are r²SCAN+rVV10's.", "the path's start": "Si81 5.04 12.25 12.75; O105 4.70 11.52 14.17; H109 5.12 10.67 14.32; Ge113 6.00 9.93 17.10; H114 6.67 9.87 15.73; H115 6.86 9.16 18.10; H116 5.89 11.38 17.54; Ge117 3.82 8.94 17.00; H118 3.21 8.78 18.39; H119 3.91 7.53 16.39; H120 2.85 9.74 16.13", "the saddle": "Si81 5.10 12.28 12.74; O105 4.92 11.69 14.29; H109 4.08 11.23 14.61; Ge113 6.08 10.90 15.79; H114 7.27 11.43 15.00; H115 6.28 9.41 16.02; H116 5.83 11.75 17.02; Ge117 3.37 9.84 16.21; H118 3.51 9.70 17.74; H119 3.37 8.33 15.79; H120 1.82 10.10 16.09", "the path's end": "Si81 5.06 12.27 12.79; O105 4.82 11.63 14.25; H109 2.90 9.61 15.87; Ge113 6.02 11.24 15.53; H114 7.41 11.50 14.97; H115 5.79 9.79 15.90; H116 5.68 12.19 16.68; Ge117 2.01 8.38 16.03; H118 1.82 8.09 17.51; H119 2.74 7.19 15.39; H120 0.68 8.59 15.33"}, "run_times": ["search for the step's paths with the learned potential PET-MAD and D3(BJ) (120 atoms): 9,717 s on 16 vCPUs (AMD EPYC).", "first guesses at the step's saddles with the learned potential PET-MAD and D3(BJ) (120 atoms): 547 s on 16 vCPUs (AMD EPYC).", "searches for saddles and their ends with a learned potential, and not DFT, 3 runs (120 atoms): 41 to 289 s each on one shared H100.", "relaxations with a learned potential, and not DFT, 2 runs (115 to 120 atoms): 23 to 29 s each on one shared H100.", "checks of the proposed structures with the learned potential PET-MAD and D3(BJ), 2 runs (120 atoms): 54 to 233 s each on 8 vCPUs (AMD EPYC, Intel Xeon).", "search for the lowest product with the learned potential PET-MAD and D3(BJ) (120 atoms): 522 s on 16 vCPUs (AMD EPYC).", "single points of a molecule or a capped cluster in HSE06-D3(BJ), ωB97M-V, r²SCAN+rVV10, in a triple-zeta basis, in PySCF, 7 runs (5 to 14 atoms): 17 to 88 s each on 8 vCPUs (AMD EPYC, Intel Xeon).", "CCSD(T) of a molecule or a capped cluster in a triple-zeta basis, with MP2 in a quadruple-zeta one, in PySCF, 7 runs (5 to 14 atoms): 11 to 176 s each on 8 vCPUs (AMD EPYC, Intel Xeon)."]}